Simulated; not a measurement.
{"formula": "AuSeO3", "space_group": "P-1", "property": "refractive index and optical absorption", "method": {"name": "r²SCAN+rVV10 by independent particles, moved to HSE06's gap, without excitons, local fields, phonons or spin–orbit coupling", "program": "dft", "known_error": "In our tests on 54 crystals with direct gaps over 1.2 eV, it missed the refractive index measured below the gap by 3% on average, while Abbe numbers were about a quarter too high, and absorption near the edge was often only half the measured."}, "notes": ["Local fields would lower the index and the absorption most for light polarised perpendicular to its layers. In our tests on four layered semiconductors, that index less the one within the layers was 0.2 to 0.6 too high, so a large birefringence may be half the real one, and a small one many times too small or of the wrong sign. If p, d or f levels of Au form a band edge, spin–orbit coupling mixes them, which can brighten a weak or forbidden transition, though not one that parity forbids, and can shrink the spread between polarisations.", "The onsets share the error of HSE06's gap. In our tests on 150 semiconductors to which it gave 1 to 4 eV, HSE06 missed the measured gap by 0.3 eV on average, and was up to about 1 eV too narrow in ionic ones.", "Coordinates of k are in the reciprocal axes of the conventional cell."], "caution": "Some of these results are doubtful; see the notes after them.", "values": {"refractive_index_at_long_wavelengths": 2.25, "electronic_permittivity": 5.08, "refractive_index_at_589_nm": 2.48, "refractive_index_at_589_nm_by_polarisation": {"at 30° from c": 2.22, "at 52° from b": 2.52, "at 32° from a": 2.69}, "birefringence_at_long_wavelengths": 0.22, "birefringence_at_589_nm": 0.47, "abbe_number": null, "onset_of_direct_absorption_at_1_per_μm_eV": 1.73, "onset_above_band_gap_eV": 0.4, "onset_of_direct_absorption_at_10_per_μm_eV": 2.93, "direct_absorption_at_589_nm_per_μm": 4.8, "efficiency_of_an_ideal_solar_cell_0.5_μm_thick_by_direct_absorption_percent": 19.9}, "structure": {"cell": {"a": 4.79, "b": 5.74, "c": 6.713, "alpha": 106.17, "beta": 94.4, "gamma": 111.46}, "sites": [["Au", "1a", 0, 0, 0], ["Au", "1e", 0.5, 0.5, 0], ["Se", "2i", 0.1206, 0.7297, 0.3563], ["O", "2i", 0.1236, 0.9951, 0.2928], ["O", "2i", 0.168, 0.5441, 0.8304], ["O", "2i", 0.4398, 0.6863, 0.2819]], "relaxed_in": "r²SCAN+rVV10", "starting_structure": "a calculated one from the Alexandria database"}, "ground_state": {"method": "r²SCAN+rVV10", "program": "dft", "energy_above_hull_meV_per_atom": 68, "magnetic_order": "none"}, "notes_on_the_results": {"notes": ["Every transition is moved up by 0.83 eV, which makes the least direct gap 1.69 eV, as in HSE06. The band gap in HSE06 is 1.33 eV, and without phonons nothing is absorbed between the two.", "The transition across r²SCAN+rVV10's least direct gap, at a point near k = (0.37, −0.39, 0.08), is weak: its Kane energy 2|p|²/m is 0.02 eV, as a mean over polarisations. The first transition at that point whose mean Kane energy is 1 eV or more lies 2.71 eV higher.", "Some polarisation reaches 1 per μm at 1.70 eV, and at 1.98 eV all of them do, a spread of 0.28 eV. The first polarisation lies at 22° from c and the last at 19° from a, 70° apart.", "Up to 9 eV, the mean ε₂, smoothed by 0.1 eV, has 5 peaks, of which the lowest in energy and the most prominent are 1.3 at 2.2 eV, 2.5 at 3.5 eV, 3.8 at 4.9 eV and 4.6 at 6.2 eV.", "Light of 589 nm lies above the direct gap, so the index there is the real part of a complex one, which we haven't tested and which can change fast with the wavelength. The mean index rises by 0.0378 from 656 to 486 nm, for an Abbe number of 39.3, which doesn't count, since the crystal absorbs at or near those wavelengths.", "Sunlight (AM1.5G) offers 35.3 mA/cm² above the band gap of 1.33 eV, of which a film 500 nm thick on a mirror, with no reflection at its front, absorbs 21.2 by direct transitions. With only the radiative loss of a perfect absorber with that gap, a film's efficiency would be 19.9%. With so indirect a gap a real film also absorbs with a phonon's help, as silicon does, and could be far more efficient.", "Spin–orbit coupling, which is left out, narrows the least direct gap by 0.05 eV, and may move the onsets by as much.", "The remaining notes are on the crystal's structure and ground state.", "Another structure of this formula, one from Alexandria in space group P-1 too but with its atoms arranged differently, lies 35 meV per atom below the crystal.", "In r²SCAN+rVV10, a gap as narrow as this crystal's is often half the real one, or less."]}, "run_times": {"this_property": ["HSE06 single point with band energies (10 atoms, 120 k-points, bands at 6 k-points): 25 s on 16 vCPUs (AMD EPYC).", "r²SCAN+rVV10 single point with independent-particle optics (10 atoms, 240 k-points, 87 bands, k·p interpolation between the k-points): 23 s on 16 vCPUs (AMD EPYC).", "r²SCAN+rVV10 single point with independent-particle optics (10 atoms, 240 k-points, 1 k-point for the optics, 14 empty bands): 17 s on 16 vCPUs (AMD EPYC).", "Together these used 17 vCPU-minutes."]}}